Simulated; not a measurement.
{"formula": "LaAu3Ge2", "space_group": "C2/m", "property": "orbital make-up of the electronic states", "method": {"name": "r²SCAN, with Löwdin's projections of the states", "program": "our DFT code", "known_error": "In our tests on 61 crystals, our DFT code and VASP agreed within 0.05 eV on a centre and 1 point on a share nine times in ten, but another choice of orbitals often changes a share by 10 to 60% of itself, and typically moves a centre by 0.1 eV, or by 0.3 for an early metal's d and 0.7 for a metal's p."}, "notes": ["Our DFT code projects the states on free atoms' orbitals, made orthogonal by Löwdin's method, and our own script averages over energy, so counts and shares are approximate.", "A shell's centre is the mean energy of the middle 80% of its filled states, over all its element's atoms, and its marks are the means around their 10% and 90% points. Its count includes its share of the bonds, so a formally empty shell has one too.", "Energies are from the Fermi level, and states are counted down to −12 eV, or −17 for La 5d, Ge 4s and Ge 4p. A shell may have gaps between its marks, so its centre is a mean and needn't be a level. Weight in a distant band can pull a mark far out, and the centre too.", "Densities of states are of both spins, and are converged to about 5%, except beside narrow peaks and in dips. Those at the Fermi level are averaged over about 0.1 eV, so beside a steep edge they take in its tail.", "The rest of the states lies in shells that aren't named, such as most elements' outer s, or in no orbital, as between the atoms. Most metals' empty p shells aren't projected on, so their neighbours' counts and shares take in part of that weight.", "The d shell of La is wide enough to take in part of the neighbours' states, so its weight in the filled states and at the Fermi level can be too high.", "The f shell of La is empty in the free atom, so its count is mixed in from other states, and its weight in the filled states and at the Fermi level depends much on the projection.", "These states are calculated without spin–orbit coupling, which would split Au 5d."], "values": {"filled_shells": {"La 5d": {"electrons_per_atom": 2.1, "centre_eV": -2.91, "lower_mark_eV": -7.9, "upper_mark_eV": -0.4}, "La 4f": {"electrons_per_atom": 0.2, "centre_eV": -2.08, "lower_mark_eV": -5.7, "upper_mark_eV": -0.2}, "Au 5d": {"electrons_per_atom": 9.6, "centre_eV": -5.05, "lower_mark_eV": -6.4, "upper_mark_eV": -3.3}, "Ge 4s": {"electrons_per_atom": 1.6, "centre_eV": -8.76, "lower_mark_eV": -10.7, "upper_mark_eV": -2.6}, "Ge 4p": {"electrons_per_atom": 3.0, "centre_eV": -3.45, "lower_mark_eV": -6.7, "upper_mark_eV": -0.7}}, "states_at_the_fermi_level_per_eV_per_atom": 0.28, "mean_states_per_eV_per_atom_in_ranges_from_the_fermi_level": {"−1.5 to 0 eV": 0.43, "−0.3 to 0 eV": 0.31, "0 to 0.3 eV": 0.31, "0 to 1.5 eV": 0.34}, "shares_at_the_fermi_level_percent": {"Ge 4p": 37, "La 5d": 25, "Au 5d": 15, "La 4f": 5, "Ge 4s": 4, "the rest": 14}, "states_at_the_fermi_level_per_eV_per_atom_of_its_element": {"La 5d": 0.42, "La 4f": 0.091, "Au 5d": 0.083, "Ge 4s": 0.037, "Ge 4p": 0.31}}, "structure": {"cell": {"a": 16.993, "b": 4.494, "c": 10.131, "beta": 104.65}, "sites": [["La", "2a", 0, 0, 0], ["La", "4i", 0.1717, 0, 0.7067], ["Au", "2d", 0, 0.5, 0.5], ["Au", "4i", 0.015, 0, 0.3423], ["Au", "4i", 0.1919, 0, 0.363], ["Au", "4i", 0.3384, 0, 0.0576], ["Au", "4i", 0.3788, 0, 0.8092], ["Ge", "4i", 0.1965, 0, 0.1], ["Ge", "4i", 0.3415, 0, 0.5321], ["Ge", "4i", 0.4758, 0, 0.2259]], "relaxed_in": "r²SCAN", "starting_structure": "a calculated one from the Alexandria database"}, "ground_state": {"method": "r²SCAN", "program": "our DFT code", "energy_above_hull_meV_per_atom": 15, "magnetic_order": "none"}, "notes_on_the_results": {"notes": ["Within 1.5 eV of the Fermi level the density of states, per eV and atom and averaged over about 0.1 eV, is highest (0.57) at −1.40 eV. Within 1.5 eV of the Fermi level it is lowest (0.26) at +1.10 eV."]}, "run_times": {"this_property": ["Our DFT code, r²SCAN single point with density of states (18 atoms, 256 k-points, 1,575-point k-mesh for the density of states): 2.2 min on 16 vCPUs (AMD EPYC)."]}}